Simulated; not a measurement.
{"formula": "Y4PdPS2", "space_group": "P2/m", "property": "Bader charges", "method": {"name": "r²SCAN, with Bader's analysis of the density", "program": "our DFT code", "known_error": "In our tests on over 100 crystals, our DFT code's and VASP's mean charges of an element differed by 0.01 e in the median, and by about 0.3 e at most, in perchlorates, where our DFT code's match a calculation with all the electrons."}, "notes": ["A Bader charge is not an oxidation state: in a salt it's usually smaller, and in an alloy it also counts how the atoms share the space.", "Our own script averages the atoms' charges, and gives any maximum of the density on a bond between two like atoms of a non-metal or metalloid to those atoms.", "Electrons between the atoms, as in an electride, count as an atom's unless the density has a maximum there."], "structure": {"cell": {"a": 6.884, "b": 3.95, "c": 6.951, "beta": 108.61}, "sites": [["Y", "2m", 0.255, 0, 0.754], ["Y", "2n", 0.2549, 0.5, 0.2524], ["Pd", "1a", 0, 0, 0], ["P", "1e", 0.5, 0.5, 0], ["S", "1f", 0, 0.5, 0.5], ["S", "1g", 0.5, 0, 0.5]], "relaxed_in": "r²SCAN", "starting_structure": "a calculated one from the Alexandria database"}, "values": {"mean_charges_e": {"Y": 1.78, "Pd": -1.85, "P": -2.02, "S": -1.61}, "mean_basin_volumes_Å3": {"Y": 15.4, "Pd": 31.4, "P": 30.4, "S": 27.9}}, "ground_state": {"method": "r²SCAN", "program": "our DFT code", "energy_above_hull_meV_per_atom": 95, "magnetic_order": "none"}, "run_times": {"this_property": ["Our DFT code, r²SCAN single point with Bader charges (8 atoms, 490 k-points): 16 s on 16 vCPUs (Intel Xeon)."]}}